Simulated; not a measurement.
{"formula": "La2AgBiS5", "space_group": "Pnma", "property": "spin–orbit splittings at the band edges", "method": {"name": "r²SCAN with spin–orbit coupling", "program": "dft", "known_error": "In our tests on 11 semiconductors with no atom heavier than tellurium, r²SCAN's split-off energies were typically 5% under the measured ones (in Carrier and Wei, arXiv:cond-mat/0403409), while its gaps are usually too narrow, and its spin splittings have had only one test against measurement (Sakano et al., arXiv:1205.3005)."}, "notes": ["The bands, and so the gap, were made self-consistent with spin–orbit coupling, with no atom moved.", "The crystal has an inversion, which with time reversal keeps every level twofold, so no band's spins are split.", "Coordinates of k are in the reciprocal axes of the conventional cell.", "The remaining notes are on the crystal's structure and ground state.", "r²SCAN puts Cu's and Ag's filled d levels too high, so such a compound's gap is typically 0.6 to 1.1 eV too narrow, and can close.", "With spin–orbit coupling a gap in r²SCAN is usually too narrow, so it needn't be nearer the real one than the gap without."], "caution": "The crystal's structure or ground state is in some doubt; see the notes after the results.", "structure": {"cell": {"a": 12.074, "b": 4.033, "c": 17.684}, "sites": [["Ag", "4c", 0.1057, 0.25, 0.0061], ["La", "4c", 0.1217, 0.25, 0.405], ["La", "4c", 0.4583, 0.25, 0.3182], ["Bi", "4c", 0.2022, 0.25, 0.6375], ["S", "4c", 0.2, 0.25, 0.8817], ["S", "4c", 0.2416, 0.25, 0.2318], ["S", "4c", 0.3903, 0.25, 0.0299], ["S", "4c", 0.4214, 0.25, 0.5928], ["S", "4c", 0.49, 0.25, 0.8021]], "relaxed_in": "r²SCAN", "starting_structure": "a guess, made by putting other elements into another crystal's structure, and relaxing or resizing it with learned potentials"}, "values": {"r²SCAN_gap_without_the_coupling_eV": 1.54, "r²SCAN_gap_with_the_coupling_eV": 1.36, "valence_top_at": "Γ", "conduction_bottom_at": "near k = (0.29, 0, 0.02)", "valence_spin_splitting_meV": 0, "valence_spin_splitting_coefficient_α_eV_Å": 0, "conduction_spin_splitting_meV": 0, "conduction_spin_splitting_coefficient_α_eV_Å": 0}, "ground_state": {"method": "r²SCAN", "program": "dft", "energy_above_hull_meV_per_atom": 0, "magnetic_order": "none"}, "notes_on_the_results": {"notes": ["Without the coupling, neither edge is a threefold level that lies clear of the other bands, so no split-off energy is given.", "The remaining notes are on the crystal's structure and ground state.", "The ground state's band edges weren't searched for again with spin–orbit coupling, so its gap with that may be too wide."]}, "run_times": {"this_property": ["r²SCAN+SOC single point with band energies (36 atoms, 12 k-points, with a search for the band edges over many further k-points): 93 s on 16 vCPUs (AMD EPYC)."]}}